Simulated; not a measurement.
{"formula": "SiC", "space_group": "R3m", "property": "effective masses", "method": {"name": "r²SCAN without spin–orbit coupling or phonons, as the bare bands' conductivity masses, averaged over each edge's carriers at 300 K", "program": "The DFT code and BoltzTraP2 26.3.1", "known_error": "Our tests don't cover masses that fail their checks, or that are from a gap under 0.1 eV."}, "notes": ["Carrier masses, by BoltzTraP2 on the DFT code's bands in r²SCAN without spin–orbit coupling, whose gap is 2.33 eV. They are averaged over the carriers in all of a band edge's valleys at 300 K, with one relaxation time. Below, k is in the reciprocal axes of the conventional cell. The figures in these notes are only a guide, and aren't given as values.", "The remaining notes are on the crystal's structure and ground state.", "A crystal with this formula and space group has been made, but this one began from another, predicted structure, and needn't have the same arrangement of atoms.", "The gap in r²SCAN is typically 20 to 30% too narrow, by our tests."], "caution": "Some of these results are doubtful; see the notes after them.", "structure": {"cell": {"a": 3.078, "c": 188.875}, "sites": [["Si", "3a", 0, 0, 0], ["Si", "3a", 0, 0, 0.0267], ["Si", "3a", 0, 0, 0.0534], ["Si", "3a", 0, 0, 0.08], ["Si", "3a", 0, 0, 0.1333], ["Si", "3a", 0, 0, 0.1733], ["Si", "3a", 0, 0, 0.2133], ["Si", "3a", 0, 0, 0.2666], ["Si", "3a", 0, 0, 0.2933], ["Si", "3a", 0, 0, 0.32], ["Si", "3a", 0, 0, 0.3734], ["Si", "3a", 0, 0, 0.4267], ["Si", "3a", 0, 0, 0.4533], ["Si", "3a", 0, 0, 0.48], ["Si", "3a", 0, 0, 0.5333], ["Si", "3a", 0, 0, 0.56], ["Si", "3a", 0, 0, 0.5867], ["Si", "3a", 0, 0, 0.64], ["Si", "3a", 0, 0, 0.68], ["Si", "3a", 0, 0, 0.7334], ["Si", "3a", 0, 0, 0.7733], ["Si", "3a", 0, 0, 0.8267], ["Si", "3a", 0, 0, 0.8533], ["Si", "3a", 0, 0, 0.9067], ["Si", "3a", 0, 0, 0.9467], ["C", "3a", 0, 0, 0.01], ["C", "3a", 0, 0, 0.0367], ["C", "3a", 0, 0, 0.0633], ["C", "3a", 0, 0, 0.09], ["C", "3a", 0, 0, 0.1434], ["C", "3a", 0, 0, 0.1834], ["C", "3a", 0, 0, 0.2233], ["C", "3a", 0, 0, 0.2766], ["C", "3a", 0, 0, 0.3033], ["C", "3a", 0, 0, 0.33], ["C", "3a", 0, 0, 0.3834], ["C", "3a", 0, 0, 0.4367], ["C", "3a", 0, 0, 0.4633], ["C", "3a", 0, 0, 0.49], ["C", "3a", 0, 0, 0.5433], ["C", "3a", 0, 0, 0.57], ["C", "3a", 0, 0, 0.5967], ["C", "3a", 0, 0, 0.65], ["C", "3a", 0, 0, 0.69], ["C", "3a", 0, 0, 0.7434], ["C", "3a", 0, 0, 0.7834], ["C", "3a", 0, 0, 0.8367], ["C", "3a", 0, 0, 0.8633], ["C", "3a", 0, 0, 0.9167], ["C", "3a", 0, 0, 0.9567]], "relaxed_in": "r²SCAN", "starting_structure": "a calculated one from the Materials Project"}, "values": {"electron_mass_mₑ": null, "hole_mass_mₑ": null}, "ground_state": {"method": "r²SCAN", "program": "dft", "energy_above_hull_meV_per_atom": 0, "magnetic_order": "none"}, "notes_on_the_results": {"notes": ["Electrons, whose edge lies at the zone-boundary point k = (0, 0.5, 1): 0.34 mₑ in the ab plane and 4.14 along c, with a harmonic mean of 0.49. Their density-of-states mass, with all bands and valleys, is 0.90 mₑ. At the edge's own wavevector, the next band lies 0.06 eV higher. Among the states within 0.1 eV of the edge, that vertical distance falls to about 0.03 eV.", "Holes, whose edge lies at Γ: 1.27 mₑ in the ab plane and 9.34 along c, with a harmonic mean of 1.79. Their density-of-states mass, with all bands and valleys, is 2.18 mₑ. Two bands meet at the edge, to within 5 meV.", "These masses aren't settled, since they fail our usual checks: the holes' interpolated slopes are too far from the calculated ones."]}, "run_times": {"this_property": ["r²SCAN single point with band energies, 10 runs (50 atoms, 64 k-points): from 16 s (bands at 3 k-points) to 4.5 min (bands at 320 k-points) on 16 vCPUs (Intel Xeon), summing to 19 min.", "BoltzTraP2, band interpolation and Boltzmann transport (50 atoms, 29 bands, 85 irreducible k-points): 39 s on 4 vCPUs (Intel Xeon).", "Together these used 5.1 vCPU-hours."]}}